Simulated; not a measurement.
{"formula": "KTl(CN)4", "space_group": "I4_1/a", "property": "orbital make-up of the electronic states", "method": {"name": "r²SCAN, with Löwdin's projections of the states", "program": "our DFT code", "known_error": "In our tests on 61 crystals, our DFT code and VASP agreed within 0.05 eV on a centre and 1 point on a share nine times in ten, but another choice of orbitals often changes a share by 10 to 60% of itself, and typically moves a centre by 0.1 eV, or by 0.3 for an early metal's d and 0.7 for a metal's p."}, "notes": ["Our DFT code projects the states on free atoms' orbitals, made orthogonal by Löwdin's method, and our own script averages over energy, so counts and shares are approximate.", "A shell's centre is the mean energy of the middle 80% of its filled states, over all its element's atoms, and its marks are the means around their 10% and 90% points. Its count includes its share of the bonds, so a formally empty shell has one too.", "What a shell has below the lowest energy that is counted, as in the 2s bands of N, O and F, is left out, so its count can be short.", "Energies are from the valence-band top, and states are counted down to −12 eV, or −17 for K 3p and Tl 6s. A shell may have gaps between its marks, so its centre is a mean and needn't be a level. Weight in a distant band can pull a mark far out, and the centre too.", "The shares of the highest filled and the lowest empty state are means over any states that are degenerate with them. Those within 0.3 eV can differ, since a flatter band nearby can outweigh that state.", "The rest of the states lies in shells that aren't named, such as most elements' outer s, or in no orbital, as between the atoms. At the lowest empty state it is so large that the named shells are a poor description. Most metals' empty p shells aren't projected on, so their neighbours' counts and shares take in part of that weight.", "These states are calculated without spin–orbit coupling, which would split Tl 6p.", "The remaining notes are on the crystal's structure and ground state.", "The gap in r²SCAN is typically 20 to 30% too narrow, by our tests."], "structure": {"origin_choice": 2, "cell": {"a": 7.484, "c": 14.771}, "sites": [["K", "4a", 0, 0.25, 0.125], ["Tl", "4b", 0, 0.25, 0.625], ["C", "16f", 0.1537, 0.0653, 0.7105], ["N", "16f", 0.2179, 0.0149, 0.0053]], "relaxed_in": "r²SCAN", "starting_structure": "a measured one from the Crystallography Open Database"}, "values": {"filled_shells": {"K 3p": {"electrons_per_atom": 6.0, "centre_eV": -9.97, "lower_mark_eV": -10.0, "upper_mark_eV": -10.0}, "Tl 6s": {"electrons_per_atom": 0.9, "centre_eV": -6.53, "lower_mark_eV": -7.3, "upper_mark_eV": -3.3}, "Tl 6p": {"electrons_per_atom": 1.5, "centre_eV": -1.94, "lower_mark_eV": -3.5, "upper_mark_eV": -0.2}, "C 2p": {"electrons_per_atom": 2.5, "centre_eV": -1.3, "lower_mark_eV": -5.5, "upper_mark_eV": -0.3}, "N 2p": {"electrons_per_atom": 3.5, "centre_eV": -0.99, "lower_mark_eV": -2.7, "upper_mark_eV": -0.2}}, "shares_within_0.3_eV_of_the_valence_band_top_percent": {"N 2p": 45, "C 2p": 28, "Tl 6p": 7, "the rest": 20}, "shares_within_0.3_eV_of_the_conduction_band_bottom_percent": {"Tl 6s": 41, "C 2p": 11, "N 2p": 7, "Tl 6p": 3, "the rest": 38}, "shares_of_the_highest_filled_state_percent": {"N 2p": 46, "C 2p": 28, "Tl 6p": 8, "the rest": 18}, "shares_of_the_lowest_empty_state_percent": {"Tl 6s": 44, "C 2p": 9, "N 2p": 3, "the rest": 45}}, "ground_state": {"method": "r²SCAN", "program": "our DFT code", "energy_above_hull_meV_per_atom": 493, "magnetic_order": "none"}, "notes_on_the_results": {"notes": ["The highest energy at which K 3p holds most of the states is −9.95 eV, and the next band begins 0.25 eV above that."]}, "run_times": {"this_property": ["Our DFT code, r²SCAN single point with density of states (20 atoms, 4×4×4 k-mesh, 9×9×9 k-mesh for the density of states): 43 s on 16 vCPUs (Intel Xeon)."]}}